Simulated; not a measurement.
{"step": "SiH2Cl2* → SiHCl2* + H*", "covered_by": "I*, 8 in the cell, or 5.2 a nm²", "face": "NbSi₂(10-12)", "about": "Part of a network of reactions for the thermal atomic layer deposition of NbSi2 on itself. The slab was cut from the crystal at rev-vdW-DF2's lattice (a = 4.810, c = 6.607 Å), and is 7.6 Å thick, with its lowest 52% of atoms held and Si outermost. In rev-vdW-DF2 it had the lowest surface energy, by only 1 to 3%, of 24 endings of 6 low-index faces that aren't polar, each in its smallest cell, at chemical potentials midway between those of the film's equilibria with its two neighbouring solids. In rev-vdW-DF2's tests of this slab with Cl, CO and an adatom, a finer k-mesh than the energies' moved an energy of adsorption by up to 0.006 eV (0.5%), a wider cell (where the site was the same) by 0.01 eV (1.0%), and more held layers by 0.03 eV (2.5%), where the percentages are of those energies' mean size.", "method": "Plane-wave PAW DFT in our DFT code. rev-vdW-DF2 made the structures and vibrations, from starts that learned potentials proposed, and r²SCAN+rVV10, optB88-vdW and RPBE are single points on those structures. optB88-vdW is close kin to rev-vdW-DF2, so their agreement shows little. RPBE has no dispersion, so it binds large fragments too weakly, to the slab and to each other. A star marks what is adsorbed. Energies are electronic, with no zero-point energy unless they say so. PET-MAD ran with D3 dispersion. The slab is Nb27Si60, with its lowest 45 atoms held, in a cell of 1.53 nm² by 25 Å, with a dipole correction. Its k-mesh is 2×2 shifted for structures and 3×3 shifted for energies, which are extrapolated from a Gaussian smearing of 0.2 eV. Each energy had a search for lower electronic states. rev-vdW-DF2's also tested for a magnet, and the other methods have spin only where it found one. In a bond or a structure the slab's atoms are marked (s) and the layer's (l), and z is from the slab's highest atom under the layer alone. Atoms count as bonded within 1.22 times the sum of their covalent radii plus 0.1 Å, and hollows of different stacking aren't told apart. Wavenumbers are with the slab held still, so by the reduced mass the stretch of a bond to one of its atoms is too low, by up to about half where that atom is much the lighter. The layer is held still too, so the stretch of a heavy atom's bond to one of its light atoms can be several times too low. The layer's copies are spectators, and whatever the equation names is added to them. Every structure has that same count, which stay whole on the slab but are arranged anew, and its energy is taken against the layer alone, as its own search arranged it, which needn't be the lowest way. What is added can squeeze the spectators into the rest of a small cell, which can cost more than on a wide face at this coverage. Only a metal atom that is added, bare or in a complex, may bond to spectators, and not if one of its ligands is their like. Any other bond to one counts as another species, and so as another step. Whether such a layer would form, or last at a process's temperature, isn't tested here. Each reactant and product is at its lowest found, in a cell of its own with the whole layer. But SiH2Cl2* was sought by landing the free molecule, so a lower form may lie behind a barrier. A path may pass through such a form, and the values still count from the given one.", "the_layer_alone_in_rev-vdW-DF2": {"copies_by_their_bonds": {"I to 1 Nb and 1 Si": 6, "I to 1 Si": 2}}, "search": "The learned potential PET-MAD began 18 scans and 40 guesses with the bonds half made, tried tops in 96 further arrangements of the spectators, and refined the lowest. DFT tried 2 of its lowest paths, and a lower one may exist. Moves between sites, of the spectators too, are taken to be faster than the step.", "known_errors": ["Against 15 barriers of small molecules on Ru, Rh, Ir and NiAl, derived from measurements (three are those of functionals that match molecular beams, one of them RPBE), the mean absolute error was 0.41 eV (46% of the mean size) in rev-vdW-DF2, 0.50 (55%) in r²SCAN+rVV10, 0.35 (39%) in optB88-vdW and 0.16 (18%) in RPBE. On average rev-vdW-DF2 put the 7 from the gas 0.56 eV (77%) too low, the 5 splittings on the surface 0.29 eV (31%) too low and the 3 recombinations 0.28 eV (22%) too high. In rev-vdW-DF2, 29 differences between them of over 0.2 eV (0.87 on average) were 58% off, and 86% had the right sign. So rev-vdW-DF2 missed our pass mark (0.2 eV and 25%, with differences under 50% off and 85% right in sign). RPBE met it. Trends between faces are barely tested. No measured case had a halogen, a precursor or a large ligand, or was on Mo or a silicide.", "That check is of clean faces. Among spectators only two values were checked, water's binding among O on Ru and CO's barrier to burning among O on Rh (with 0.44 of a layer, against the measured 0.5), and the mean absolute error was 0.18 eV (20% of the mean size) in rev-vdW-DF2, 0.33 (37%) in r²SCAN+rVV10, 0.18 (21%) in optB88-vdW and 0.27 (30%) in RPBE. These are too few for a pass.", "A lower arrangement may exist. A fragment that is no step's reactant has seldom had such a start.", "Of 161 random states and tops on covered faces, a search twice as long from another seed found one lower by over 0.1 eV for 29 (18%), by 1.12 eV at most, and only a higher one for 25. It found one for 1 of the 2 that had none.", "In 14 random cases with no spin in the narrower cells, VASP's r²SCAN+rVV10 gave the saddles' heights over their two ends within 0.008 eV of this program's on average (1.0% of their mean size), and 0.04 eV at worst."], "outcome": "On the lowest proposed path DFT found no saddle, and its start relaxed straight to the products. The top is no stationary point: DFT relaxed it with its reacting coordinates held where PET-MAD's path was highest, and with springs on any other bond within the adsorbate that was about to part.", "top_above_the_reactants_eV": {"covered": {"rev-vdW-DF2": 0.39, "r²SCAN+rVV10": 0.41, "optB88-vdW": 0.51, "RPBE": 0.72, "range": "0.33 eV, 65% of their mean size (0.12 eV without RPBE)"}, "clean": {"rev-vdW-DF2": 0.02, "r²SCAN+rVV10": 0.03, "optB88-vdW": 0.04, "RPBE": 0.03}}, "top_above_the_free_molecule_eV": {"covered": {"rev-vdW-DF2": -0.13, "r²SCAN+rVV10": -0.11, "optB88-vdW": -0.12, "RPBE": 1.02, "range": "1.15 eV, 333% of their mean size (0.02 eV without RPBE)", "signs": "differ, but only by RPBE's"}, "clean": {"rev-vdW-DF2": -0.92, "r²SCAN+rVV10": -0.9, "optB88-vdW": -0.75, "RPBE": 0.01}}, "top_above_the_products_eV": {"covered": {"rev-vdW-DF2": 0.69, "r²SCAN+rVV10": 0.74, "optB88-vdW": 0.81, "RPBE": 0.8, "range": "0.12 eV, 16% of their mean size (0.12 eV without RPBE)"}, "clean": {"rev-vdW-DF2": 0.43, "r²SCAN+rVV10": 0.55, "optB88-vdW": 0.53, "RPBE": 0.46}}, "reaction_energy_eV": {"covered": {"rev-vdW-DF2": -0.3, "r²SCAN+rVV10": -0.33, "optB88-vdW": -0.3, "RPBE": -0.08, "range": "0.25 eV, 99% of their mean size (0.03 eV without RPBE)", "signs": "agree"}, "clean": {"rev-vdW-DF2": -0.41, "r²SCAN+rVV10": -0.52, "optB88-vdW": -0.5, "RPBE": -0.42}}, "rates": {"about": "By transition-state theory, at kT/h over the highest in free energy of the top and the two sides, with no tunnelling, diffusion or count of equivalent paths. Where two fragments meet, a constant is per site, and is to be multiplied by both coverages. The adsorbate's atoms vibrate harmonically on a rigid slab, with imaginary modes and those under 50 cm⁻¹ raised to that, which understates the entropy of what is loosely bound. They leave out the layer's own vibrations and the entropy of its arrangements.", "°C": [200, 300, 400], "forward": {"rev-vdW-DF2_zero_point_change_to_the_top_eV": -0.05, "rev-vdW-DF2_prefactor_over_the_top_at_300_°C_per_s": "1.6e+11", "log10_rate_constant_per_s": {"rev-vdW-DF2": [7.6, 8.2, 8.7], "r²SCAN+rVV10": [7.3, 8.0, 8.5], "optB88-vdW": [6.3, 7.2, 7.8], "RPBE": [4.1, 5.3, 6.2], "range": [3.5, 2.9, 2.5], "range_without_RPBE": [1.3, 1.0, 0.9]}}, "backward": {"rev-vdW-DF2_zero_point_change_to_the_top_eV": -0.02, "rev-vdW-DF2_prefactor_over_the_top_at_300_°C_per_s": "1.3e+12", "log10_rate_constant_per_s": {"rev-vdW-DF2": [4.9, 6.2, 7.1], "r²SCAN+rVV10": [4.4, 5.8, 6.7], "optB88-vdW": [3.7, 5.1, 6.2], "RPBE": [3.8, 5.3, 6.3], "range": [1.2, 1.1, 0.9], "range_without_RPBE": [1.2, 1.1, 0.9]}}, "from_the_gas": {"about": "Of an ideal gas that is trapped at every collision, and then either leaves or takes this step, on 15 sites a nm². It assumes a free way to where the path begins, which may be a ready hole in the layer, so the real chance may be orders of magnitude lower.", "collisions_per_site_and_s_at_10_Pa": [8000.0, 7300.0, 6700.0], "log10_chance_per_collision_if_the_way_in_is_free": {"rev-vdW-DF2": [-3.3, -3.4, -3.5], "r²SCAN+rVV10": [-3.4, -3.5, -3.6], "optB88-vdW": [-3.3, -3.4, -3.5], "RPBE": [-15.5, -13.5, -12.0], "range": [12.2, 10.1, 8.5], "range_without_RPBE": [0.1, 0.1, 0.1]}}}, "in_rev-vdW-DF2": {"apart": {"SiH2Cl2*": "it lies clear of the slab", "SiHCl2*": "Si to 1 Si", "H*": "H to 1 Si"}, "along_the_path": {"top": {"eV_against_the_top_on_the_structures_mesh": 0.0, "parting_Si2–H3_Å": 1.71, "bonded": "Si to 1 Nb; H to 1 Nb"}, "after": {"eV_against_the_top_on_the_structures_mesh": -0.12, "parting_Si2–H3_Å": 2.4, "bonded": "Si to 1 Nb and 1 Si; H to 1 Nb and 1 Si; Cl to 1 Si"}}, "at_the_top": {"bonds_to_the_slab_Å": {"Si2–Nb(s)": [2.7], "H3–Nb(s)": [1.86]}, "own_bonds_Å": {"Cl1–Si2": 2.1, "Si2–H3": 1.71, "Si2–H4": 1.49, "Si2–Cl5": 2.13}, "bader_charge_e": -0.44, "bader_charges_e": {"Cl1": -0.74, "Si2": 2.13, "H3": -0.48, "H4": -0.63, "Cl5": -0.72}, "work_function_eV": {"the_layer_alone": 4.75, "with_it": 5.03}, "wavenumbers_cm-1": "52 65 75 83 121 197 252 359 423 473 638 768 910 1594 2150", "to_the_nearest_spectators_Å": ["H4–I(l) 3.14", "Cl1–I(l) 3.53", "Cl5–I(l) 3.64"], "structure_Å": "Cl1 0.00 0.00 3.40; Si2 -1.27 -0.50 1.81; H3 0.10 -1.06 0.94; H4 -2.33 0.52 2.01; Cl5 -2.10 -2.32 2.54; Nb(s) -0.52 -0.69 -0.78; I(l) -2.13 3.59 1.36; I(l) 1.69 2.65 1.78; I(l) -4.80 -4.64 1.81"}}, "notes": ["SiH2Cl2* is bound differently on the clean face (Si to 2 Nb and 1 Si; H to 1 Nb (×2)), so the two faces' values are of unlike states.", "In RPBE the reactant lies above the free molecule at this structure, so barriers and rates from that state mean little there."], "doubts": ["The barrier to getting through the layer from the gas has no estimate here, and may be what limits this step.", "Some of these results are doubtful; see the notes after them."], "notes_on_the_results": {"doubts": ["SiH2Cl2*, with the layer, moves an atom of the slab by about 0.77 Å, so it doesn't simply lie on the face as that was cut.", "In rev-vdW-DF2 1 of 3 starts of SiH2Cl2* on the clean face didn't stay as they were. The lowest of those became SiHCl2* + H*, 0.22 eV above the given state, which may be short-lived."]}, "run_times": ["a search for a fragment's layers with the learned potential PET-MAD (103 atoms): 1,825 s on 16 vCPUs (AMD EPYC).", "anneals by molecular dynamics, and relaxations with a learned potential, and not DFT (95 atoms): 102 s on one shared H100.", "relaxations with a learned potential, and not DFT (95 atoms): 1 s on one shared H100.", "rev-vdW-DF2 relaxation of a slab in our DFT code, 5 runs (95 atoms): 95 to 130 s each on 16 vCPUs (AMD EPYC, Intel Xeon).", "rev-vdW-DF2 single point on a slab in our DFT code, with a search for lower electronic states, 3 runs (95 to 100 atoms): 25 to 894 s each on 16 vCPUs (AMD EPYC, Intel Xeon).", "a search for a fragment's poses with the learned potential PET-MAD (92 atoms): 770 s on 16 vCPUs (AMD EPYC).", "a search for a step's saddles with the learned potential PET-MAD, 2 runs (92 to 100 atoms): 574 to 1,833 s each on 16 vCPUs (AMD EPYC).", "a search for a fragment's poses among spectators with the learned potential PET-MAD (100 atoms): 524 s on 16 vCPUs (AMD EPYC).", "rev-vdW-DF2 search for a saddle and its ends in our DFT code, with the learned potential PET-MAD choosing the steps (100 atoms): 1,081 s on 16 vCPUs (Intel Xeon).", "r²SCAN+rVV10 single point on a slab in our DFT code, with a search for lower electronic states, 2 runs (95 to 100 atoms): 170 to 532 s each on 16 vCPUs (AMD EPYC, Intel Xeon).", "optB88-vdW single point on a slab in our DFT code, with a search for lower electronic states, 2 runs (95 to 100 atoms): 55 to 76 s each on 16 vCPUs (AMD EPYC).", "RPBE single point on a slab in our DFT code, with a search for lower electronic states, 2 runs (95 to 100 atoms): 53 to 112 s each on 16 vCPUs (AMD EPYC, Intel Xeon).", "rev-vdW-DF2 force constants of an adsorbate by finite differences in our DFT code (100 atoms): 600 s on 16 vCPUs (AMD EPYC)."]}